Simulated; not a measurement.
{"reaction": "Sr(dmap)2 → Sr(dmap) + dmap", "what": "Loss of dmap from bis(1-dimethylamino-2-propoxo)strontium as a radical, in the gas", "ligands": {"dmap": "1-dimethylamino-2-propoxo"}, "about": "Each species is calculated as one uncharged molecule in vacuum, in its lowest form found, whatever its form in a real solid, liquid or vapour. Molecules are chosen to fill series, and some have never been made.", "series": ["Loss of dmap from M(dmap)2 as a radical, in the gas", "Loss of X from SrX2 as a radical, in the gas"], "method": {"program": "The DFT code, in Gaussian basis sets, with all electrons and scalar relativity (X2C).", "structures": "Shapes, conformers and spins were searched with the learned potential OrbMol-v2. The lowest few of each spin were then relaxed in PBE0-D3(BJ), which also gave the harmonic vibrations. That used x2c-TZVPPall on C and H, and the energies' basis on other atoms.", "energies": "Single points on those structures, each with a search for lower electronic states, in x2c-TZVPPall (quadruple zeta from K on) with added diffuse functions, and with no counterpoise correction. Open shells are unrestricted, and so is a singlet where that lowers it. Each species has the spin that is lowest in ωB97M-V, which is the main method. ωB97M(2) is a double hybrid.", "CCSD(T)": "On restricted Hartree–Fock orbitals, in x2c-TZVPPall, plus MP2's change on going to x2c-QZVPPall with added diffuse functions. Hf to Hg instead have cc-pwCVTZ-PP and cc-pwCVQZ-PP, with core potentials. The valence is correlated, with any shells just under it, and the rest is frozen. It isn't extrapolated to a complete basis.", "thermal_terms": "An ideal gas at 1 bar, of rigid rotors with PBE0-D3(BJ)'s unscaled harmonic vibrations. The entropy of modes under about 100 cm⁻¹ is damped by Grimme's formula. Only one conformer counts, so entropies and free energies of floppy molecules are rough. All the methods share these terms, and the spin–orbit shift.", "charges_and_bond_orders": "Intrinsic charges and spin populations come from the DFT code's own form of intrinsic atomic orbitals, and bond orders are Wiberg–Mayer indices in similar orbitals.", "spin_orbit_coupling": "Its shift is that of self-consistent two-component PBE0, in a triple-zeta basis with spin–orbit core potentials on heavy atoms. A light degenerate radical has its first-order lowering instead, and a free F, Cl or Br atom has its hydride's shift plus that lowering (an atom's from the DFT code's built-in PBE atom)."}, "check_against_measurements": "This reaction counts as unchecked, as the check had too few cases like it. On 36 measured main-group bond enthalpies (nearly all to H, halogens or alkyls, and none of them to Ga or In), ωB97M-V is off by a mean of 10 kJ/mol (3.1%), and passes the marks that were set beforehand.", "check_of_the_search": "Of 139 random reactions that were searched again, with 2.5 times the effort and other random starts, 0 of 263 species and 2 of 32 saddles came out over 4 kJ/mol lower. The largest fall in a barrier was 41 kJ/mol (13%). The reaction enthalpies moved by a mean of 0.1 kJ/mol (0.04%). That leaves out 1 whose repeat hadn't ended.", "products_less_reactants": {"enthalpy_at_298_K_kJ_per_mol": {"ωB97M-V": 441.9, "PBE0-D3(BJ)": 404.9, "r²SCAN-D4": 393.7, "ωB97M(2)": 431.5, "CCSD(T)": 452.9}, "agreement": "The 5 values agree on its sign. They span 59 kJ/mol, or 13% of ωB97M-V's.", "its_parts_kJ_per_mol": {"ωB97M-V electronic energy": 449.5, "spin–orbit shift": 0.0, "PBE0-D3(BJ) zero-point energy": -7.3, "heating to 298 K": -0.3}, "PBE0-D3(BJ)_entropy_at_298_K_J_per_mol_K": 218, "ωB97M-V_Gibbs_energy_at_1_bar_kJ_per_mol": {"298 K": 377, "500 K": 330, "700 K": 283}, "D3(BJ)_dispersion's_part_of_PBE0's_value_kJ_per_mol": 23.7}, "the_broken_bond_in_PBE0-D3(BJ)": {"ligand": "dmap", "binds": "by 2 of its 2 possible donor atoms", "distances_Å": {"Sr–O": 2.236, "Sr–N": 2.688}, "sum_of_those_bonds'_orders": 0.37, "ligand's_intrinsic_charge_e": -0.92, "ligand's_Bader_charge_e": -0.8, "electronic_energy_to_part_the_unrelaxed_fragments_kJ_per_mol": 452, "their_relaxation_afterwards_kJ_per_mol": {"the rest": -5, "the ligand": -35}}, "ceilings_on_the_rate": {"method": "A rough ceiling, as no path was searched: the equilibrium constant, times the rate at which the two products would rejoin if every collision of hard spheres 5 Å across did so, and at most kT/h. A barrier to rejoining, a change of spin or the need to line up makes the real rate lower, perhaps by powers of ten. It's the forward rate alone, in the high-pressure limit, so a small molecule at a reactor's pressure can be far slower, and a surface far faster. The rates aren't checked against measurements, and an error of 10 kJ/mol changes one 8-fold at 300 °C. The methods share their entropies, whose error can be tenfold too, and isn't in the spread.", "200 °C": {"log10_of_the_rate_per_s": {"ωB97M-V": -27.5, "PBE0-D3(BJ)": -23.4, "r²SCAN-D4": -22.1, "ωB97M(2)": -26.3, "CCSD(T)": -28.7}, "spread_across_methods_in_powers_of_ten": 6.5, "in_ωB97M-V": {"set_by": "the products' parting", "ΔH_kJ_per_mol": 440, "log10_of_the_prefactor_of_exp(−ΔH/RT)_per_s": 21.1}}, "300 °C": {"log10_of_the_rate_per_s": {"ωB97M-V": -18.9, "PBE0-D3(BJ)": -15.5, "r²SCAN-D4": -14.5, "ωB97M(2)": -17.9, "CCSD(T)": -19.9}, "spread_across_methods_in_powers_of_ten": 5.4, "in_ωB97M-V": {"set_by": "the products' parting", "ΔH_kJ_per_mol": 439, "log10_of_the_prefactor_of_exp(−ΔH/RT)_per_s": 21.1}}, "400 °C": {"log10_of_the_rate_per_s": {"ωB97M-V": -12.9, "PBE0-D3(BJ)": -10.0, "r²SCAN-D4": -9.1, "ωB97M(2)": -12.1, "CCSD(T)": -13.7}, "spread_across_methods_in_powers_of_ten": 4.6, "in_ωB97M-V": {"set_by": "the products' parting", "ΔH_kJ_per_mol": 438, "log10_of_the_prefactor_of_exp(−ΔH/RT)_per_s": 21.1}}}, "species": [{"species": "Sr(dmap)2", "name": "bis(1-dimethylamino-2-propoxo)strontium", "formula": "C10H24N2O2Sr", "spin": "singlet", "starts_relaxed": {"by the learned potential": 32, "by DFT, until clearly higher": 3}, "in_PBE0-D3(BJ)": {"bonds_to_the_centre": [{"ligand": "dmap", "count": 2, "binds": "by 2 of its 2 possible donor atoms", "distances_Å": {"Sr–O": 2.236, "Sr–N": 2.688}, "sum_of_those_bonds'_orders": 0.37, "ligand's_intrinsic_charge_e": -0.92}], "angles_degrees": {"N–Sr–N": [137], "N–Sr–O": [69, 89], "O–Sr–O": [119]}, "centre's_charge_e": {"intrinsic": 1.83, "Bader": 1.59}, "dipole_moment_D": 4.72, "highest_filled_level_eV": -5.67, "orbital_gap_eV": 4.76, "zero_point_energy_kJ_per_mol": 897.8, "entropy_at_298_K_J_per_mol_K": 591, "strongest_harmonic_infrared_bands_[cm⁻¹,km/mol]": [[964, 109], [1181, 175], [2867, 252], [2976, 349], [3100, 118]], "atoms_Å": "Sr 0.000 0.000 0.000; O -1.714 1.366 0.444; C -2.894 0.937 0.992; C -4.103 1.375 0.171; C -2.919 -0.593 1.117; N -1.707 -1.142 1.734; C -1.705 -2.593 1.627; C -1.581 -0.723 3.117; H -3.038 1.358 2.008; H -4.111 2.463 0.090; H -4.035 0.961 -0.840; H -5.048 1.052 0.617; H -3.811 -0.928 1.674; H -2.982 -1.018 0.110; H -1.698 -2.877 0.574; H -0.805 -2.998 2.096; H -2.578 -3.042 2.124; H -1.512 0.363 3.175; H -0.680 -1.157 3.555; H -2.441 -1.047 3.725; O -0.302 -1.728 -1.387; C -0.723 -1.587 -2.684; C -1.935 -2.458 -2.995; C -1.084 -0.126 -2.988; N -0.055 0.827 -2.555; C -0.550 2.189 -2.681; C 1.175 0.651 -3.304; H 0.071 -1.890 -3.396; H -2.769 -2.183 -2.342; H -2.261 -2.363 -4.035; H -1.688 -3.503 -2.804; H -1.298 0.012 -4.062; H -1.997 0.124 -2.437; H -0.830 2.430 -3.718; H 0.224 2.894 -2.368; H -1.415 2.319 -2.030; H 1.571 -0.352 -3.144; H 1.918 1.380 -2.972; H 1.023 0.793 -4.385"}}, {"species": "Sr(dmap)", "name": "(1-dimethylamino-2-propoxo)strontium", "formula": "C5H12NOSr", "spin": "doublet", "⟨S²⟩_in_ωB97M-V": 0.75, "starts_relaxed": {"by the learned potential": 24, "by DFT, until clearly higher": 1}, "in_PBE0-D3(BJ)": {"bonds_to_the_centre": [{"ligand": "dmap", "count": 1, "binds": "by 2 of its 2 possible donor atoms", "distances_Å": {"Sr–O": 2.167, "Sr–N": 2.707}, "sum_of_those_bonds'_orders": 0.39, "ligand's_intrinsic_charge_e": -0.97}], "angles_degrees": {"N–Sr–O": [68]}, "centre's_charge_e": {"intrinsic": 0.97, "Bader": 0.83}, "centre's_intrinsic_spin_population": 0.94, "dipole_moment_D": 3.12, "highest_filled_level_eV": -3.25, "orbital_gap_eV": 1.9, "zero_point_energy_kJ_per_mol": 449.0, "entropy_at_298_K_J_per_mol_K": 425, "strongest_harmonic_infrared_bands_[cm⁻¹,km/mol]": [[1182, 82], [1208, 62], [1494, 90], [2900, 61], [2986, 163]], "atoms_Å": "Sr 0.000 0.000 0.000; O 0.489 1.446 1.539; C 1.342 2.522 1.482; C 2.195 2.650 2.736; C 2.256 2.401 0.258; N 1.522 2.024 -0.955; C 0.579 3.059 -1.349; C 2.446 1.750 -2.044; H 0.773 3.467 1.387; H 2.793 1.745 2.874; H 2.866 3.512 2.690; H 1.547 2.761 3.606; H 2.820 3.333 0.088; H 2.985 1.607 0.453; H -0.154 3.220 -0.558; H 0.053 2.753 -2.255; H 1.084 4.015 -1.551; H 1.895 1.427 -2.930; H 3.040 2.636 -2.311; H 3.133 0.953 -1.755"}}, {"species": "dmap", "name": "1-dimethylamino-2-propoxyl radical", "formula": "C5H12NO", "smiles": "C[C@H]([O])CN(C)C", "spin": "doublet", "⟨S²⟩_in_ωB97M-V": 0.758}], "run_times": ["search over shapes, conformers and spins, with the learned potential OrbMol-v2, 3 runs (19 to 39 atoms): 47 to 324 s each on 4 vCPUs (AMD EPYC).", "PBE0-D3(BJ) relaxations and vibrations, in the DFT code (39 atoms): 981 s on 16 vCPUs (AMD EPYC).", "single points in four functionals, with PBE0's charges and bond orders, in the DFT code (39 atoms): 370 s on 16 vCPUs (AMD EPYC).", "PBE0-D3(BJ) relaxations and vibrations, in the DFT code, 2 runs (19 to 20 atoms): 68 to 365 s each on 8 vCPUs (AMD EPYC).", "single points in four functionals, with PBE0's charges and bond orders, in the DFT code, 2 runs (19 to 20 atoms): 81 to 450 s each on 8 vCPUs (AMD EPYC).", "PBE0 single points without and with spin–orbit coupling, in the DFT code (39 atoms): 44 s on 16 vCPUs (AMD EPYC).", "CCSD(T) in a triple-zeta basis, and MP2 in a quadruple-zeta one, in the DFT code, 2 runs (20 to 39 atoms): 86 to 153 s each on one H200.", "PBE0 single points without and with spin–orbit coupling, in the DFT code (20 atoms): 119 s on 8 vCPUs (AMD EPYC).", "PBE0 single points without and with spin–orbit coupling, in the DFT code (19 atoms): 89 s on 4 vCPUs (AMD EPYC).", "CCSD(T) in a triple-zeta basis, and MP2 in a quadruple-zeta one, in the DFT code, in which at least one calculation stopped for want of memory (19 atoms): 91 s on 16 vCPUs (AMD EPYC).", "CCSD(T) in a triple-zeta basis, and MP2 in a quadruple-zeta one, in the DFT code (19 atoms): 592 s on 32 vCPUs (AMD EPYC).", "PBE0-D3(BJ) single points of the two unrelaxed fragments, in the DFT code (20 atoms): 23 s on 16 vCPUs (AMD EPYC)."]}